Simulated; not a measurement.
{"formula": "Y6WO12", "space_group": "R-3", "property": "point defect", "of": {"defect": "Er on Y's site"}, "method": {"name": "HSE06 supercell at one k-point, with the atoms held where r²SCAN left them after a search in PBEsol, and corrected for its size, with the 4f electrons of Er held in the core, as many as Er³⁺ has", "program": "VASP 6.6.1, with our DFT code for the band gap and the permittivities, and pydefect 0.10.1 for the correction", "known_error": "This sort of defect wasn't checked systematically, but donors' levels deeper than 0.1 eV were 0.3 eV from measured ones on average, and anion vacancies' 0.5 eV; any level at which the 4f shell of Er gains or loses an electron is missing, and so is any charge that needs one."}, "notes": ["Charges from +2 to −2 were calculated, in a supercell of 76 atoms whose images lie 9.8 Å apart. There, at one mean-value k-point, away from Γ, VASP relaxed 14 defect structures with PBEsol, and then, with r²SCAN, the best at each charge that the defect held. A relaxation stops, often at its first step in the second functional, once it is predicted to gain under 4 meV more in the first or 8 meV in the second, and that gain is counted. One that runs out of steps may have up to 50 meV left. The size correction (after Kumagai and Oba) uses a static permittivity of 17 to 25 by axis.", "An electron that might trap itself beside it wasn't sought.", "The remaining notes are on the crystal's structure and ground state.", "In a wide-gap oxide of Ti, V, Nb, Ta, Mo or W, the gap in r²SCAN is typically 0 to 15% below the measured edge of absorption, by our tests."], "caution": "Some of these results are doubtful; see the notes after them.", "values": {"stable_charges": null, "transition_levels": null}, "structure": {"cell": {"a": 9.762, "c": 9.324}, "sites": [["Y", "18f", 0.0419, 0.2545, 0.6439], ["W", "3a", 0, 0, 0], ["O", "18f", 0.0318, 0.2234, 0.4002], ["O", "18f", 0.0374, 0.1824, 0.8878]], "relaxed_in": "r²SCAN", "starting_structure": "a measured one from the Crystallography Open Database"}, "ground_state": {"method": "r²SCAN", "program": "our DFT code", "energy_above_hull_meV_per_atom": 0, "magnetic_order": "none"}, "notes_on_the_results": {"notes": ["VASP then ran HSE06 on three of the defect's structures and on the perfect cell, with the atoms held. Those are the states that were stable in r²SCAN or might become so, and the hybrid hasn't tested any other charge. The valence-band top is the perfect cell's highest level, moved by r²SCAN's step from its k-point to the true top, and the gap of 4.5 eV is HSE06's by our DFT code. These values leave out spin–orbit coupling, which narrows the ground state's gap by 0.09 eV.", "Its levels in HSE06 aren't settled, since not every run finished soundly.", "Counting from the valence-band top, the study from r²SCAN's energies, in the same gap, has (+2/+1) unsettled at 0.38 eV; (+1/0) at 0.79 eV. That study's energy at a charge of +1 isn't plain r²SCAN's, whose self-interaction tends to spread a carrier. The trapped hole's energy is taken from its orbital, as calculated in the same structure without that carrier. Not all of that study's levels are settled.", "These further numbers aren't settled. HSE06 has only a state at a charge of +2, and so no level."]}, "run_times": {"this_property": ["Our DFT code, r²SCAN single point (19 atoms, 54 k-points): 8 s on 4 vCPUs (Intel Xeon).", "Our DFT code, HSE06 single point with band energies (19 atoms, 3×3×3 k-mesh, bands at 4 k-points): 59 s on 16 vCPUs (AMD EPYC).", "Our DFT code, r²SCAN single point with band energies (19 atoms, 100 k-points, bands at 4 k-points): 12 s on 4 vCPUs (AMD EPYC).", "Our DFT code, r²SCAN DFPT Γ-point phonons, permittivity and Born charges with their ground state (19 atoms, 54 k-points, further k-points of its own for the field's response): 30 s on 16 vCPUs (AMD EPYC).", "pydefect, finite-size charge corrections, 24 runs: 2 to 5 s each on 4 vCPUs, summing to 61 s.", "Its runs, timed or not, include those on the perfect crystal, and the semilocal search for the defect's structures."]}}